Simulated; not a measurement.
{"film": "amorphous InGaZnO₄ of low density (5.53 g/cm³)", "defect": "two H in an oxygen vacancy", "method": "Plane-wave PAW DFT in VASP 6.6.1, with the potentials In_d, Ga_d_GW, Zn, O and H, at 450 eV, in a periodic amorphous cell of about 72 metal atoms, made self-consistent at the one k-point (¼, ¼, ¼). Each run begins with a rough one in PBEsol, which in a charged cell gives a BRMIX warning, as it starts from neutral atoms. Every run is a single point at a structure that r²SCAN relaxed in our DFT code, in a cell that a learned potential had quenched. A defect's structure is a minimum from a search about one site. It needn't be the lowest there, nor its charge the stable one. The cell has one defect for about 100 O, and a uniform background cancels any charge. Its O are matched to the perfect film's by the least movement, which also names any vacant site, and a distance from the defect is from the nearest of that site and its H. r²SCAN and LAK are meta-GGAs, and HSE06 is a screened hybrid. A shift is a core electron's binding energy, as XPS sees it, less its element's mean in the perfect cell. An initial-state shift has no hole, and is that of the depth of r²SCAN's 1s level, for the metals too. A shift with the hole comes from the cost in total energy of taking an electron from one atom's O 1s, In 3d, Ga 2p or Zn 2p shell and out of the cell, while the valence electrons relax, without spin, and the atoms and the other core electrons are held. That cost less the 1s level's depth is set against its mean over eight O, or two atoms of that metal, drawn at random from the perfect cell, and the difference is added to the initial-state shift. A defect's cell is aligned with the perfect one on the levels of the half of the atoms that lie furthest from the defect. The atoms described are any hydroxyl's O, the nearest metal to any H on metal and, where electrons are trapped, the nearby metal or pair of metals whose spheres gain most s electrons in r²SCAN. Beside an H, those must also match the metals that hold the electrons in our DFT code. If that leaves no O or no metal, the most changed one is added, which is that within 4 Å whose 1s level the defect moves most, up or down. In, Ga and Zn count as bonded to O within 2.65, 2.35 and 2.5 Å, and to H within 2.45, 2.2 and 2.25, and H to O within 1.3.", "film's_making": "The film is modelled by 8 cubic, periodic and stoichiometric cells of 168 atoms, with no surface and no hydrogen of their own. A learned potential cooled each from a melt, at 10 K/ps from 1,900 to 700 K, in a swollen box that it then released, which left it less dense, with wider voids. r²SCAN relaxed the cells to zero pressure, though a cube keeps a shear stress of about 1 GPa, and aged them: it put a vacancy (neutral, and +2) or a proton at each O, or a hydride beside each metal atom, relaxed, undid that and relaxed again, and kept any form that was over 0.04 eV lower with no O–O or metal–metal bond. A wider search can still find lower ones. A sputtered or ALD film isn't made so, and its structure may differ.", "known_errors": "An initial-state shift can have the wrong sign beside a defect: in our first 450 or so defects, r²SCAN's hole added 0.4 to 1.0 eV at a hydroxyl, and took 0.3 to 1.0 eV from a metal with trapped electrons, 0.2 ± 0.1 from a hydride's metal and 0.1 ± 0.2 from an O beside a vacancy. Beside a charged defect that was alone, with no free carriers, the shifts would be roughly 0.2 eV higher for each positive charge and lower for each negative one, which can be 100% of them, and that isn't added. The few drawn atoms leave the zero of the shifts with a hole unsure by about 0.04 eV, or 8% of a shift of 0.5 eV. In five defects' cells, a cutoff of 600 eV or four k-points moved r²SCAN's shifts by at most 0.01 eV, or 2% of their mean size. Between gases, such shifts were within about 5% of those of PySCF with all electrons, though each metal had only two or three gases. No larger cell was tried, and no second code has repeated a film.", "lab_check": "Against hydroxyls' measured O 1s shifts in eight crystalline hydroxides and oxyhydroxides, r²SCAN's were 14% (0.16 eV) off on average, mostly too small, which passes our bar of 25%. LAK's and HSE06's were 12% off. In amorphous InGaZnO₄, ZnGa₂O₄ and ZnAl₂O₄, seven separations of O 1s from a metal's line, less the same in that metal's own oxide, were 92% (0.23 eV) off in r²SCAN, which misses that bar, though the sources themselves scatter by 0.1 to 0.3 eV. The shifts of metal–metal bonds in GaSe and InSe had the right sign and were 33% too small, but are too few for a test. No shift at a vacancy or a hydride was checked.", "series": "XPS shifts: pairs of H in oxygen vacancies in amorphous InGaZnO₄ of low density (5.53 g/cm³)", "cell": {"name": "cell 2, site 166", "atoms_with_no_defect": "In24 Ga24 Zn24 O96", "side_Å": 12.94, "film's_density_g/cm³": 5.53}, "charge": "0", "hydrogen_is": "two H on metals", "metals_about_the_vacant_site_in_the_perfect_film": "In3Ga", "atoms_within_4_Å_of_the_defect_or_described_below,_by_their_numbers_in_this_cell,_xyz_in_Å": "the vacant site: 2.54 -5.10 1.10; H 167: 0.00 0.00 0.00; H 168: 2.15 -5.14 1.01; Zn 55: 0.93 -0.87 0.88; Ga 43: 1.81 -5.38 -0.58; Zn 71: -0.66 1.61 0.49; In 2: 1.01 -5.89 2.62; In 0: 2.76 -2.97 2.25; O 89: 4.55 -3.60 1.23; O 154: 1.34 1.98 0.92; O 129: -2.45 0.65 0.35; O 104: 4.13 5.87 1.51; O 143: 1.93 -4.31 3.60; O 145: 0.09 -4.77 -0.78; O 156: 0.31 -2.07 -1.83; In 13: 5.29 -5.45 0.86; O 126: 2.84 -4.14 -1.53; O 121: 2.08 5.82 -1.01; O 106: -1.49 -2.04 1.28; O 165: 0.25 5.57 1.34; Ga 33: -2.76 0.16 -1.37; O 109: 2.33 -2.07 0.43; O 160: -1.46 0.45 -2.73; Ga 40: -2.56 -0.54 1.71; O 119: -0.83 -4.95 2.04; O 124: 1.53 1.45 -2.35; O 107: -0.85 2.91 -0.96; Zn 62: 2.43 2.01 -0.77; In 16: -1.16 -3.02 -0.56; Zn 65: 3.78 5.11 -0.25; O 140: 1.16 -1.45 2.74; O 150: -2.52 -1.68 -1.49; Ga 29: -0.55 -1.09 -3.18; O 83: 4.94 -6.26 -1.04; O 91: 2.11 5.58 3.69; O 102: -1.54 0.08 3.14; In 20: -1.16 -6.20 0.22; In 18: 4.16 -2.31 -0.51; O 155: -1.10 2.86 1.97; In 10: -0.34 2.29 -2.86; Ga 38: 3.70 4.90 3.05; Ga 32: 2.97 1.63 1.88; O 139: 3.76 1.05 0.36; Ga 26: -0.30 -1.07 3.80", "about_this_form": ["The film doesn't go back once this defect is undone, so its changes include a lasting rearrangement."], "atoms": [{"line": "O 1s of atom 154", "is": "the most changed O within 4 Å", "neighbours_(and_how_many_O_each_metal_has)": "Ga at 1.93 Å (4 O), Zn at 2.01 Å (4 O), Zn at 2.08 Å (4 O), In at 2.18 Å (5 O)", "from_the_defect_Å": 2.56, "in_the_perfect_film": "Zn at 1.89 Å (3 O), Ga at 1.94 Å (4 O), Zn at 1.98 Å (4 O), Zn at 2.31 Å (4 O)", "moved_from_there_Å": 0.92, "initial-state_shift_in_r²SCAN_eV": -0.18, "of_which_the_change_from_the_perfect_film_eV": -0.8, "shift_with_the_hole_eV": {"r²SCAN": -0.33, "LAK": -0.37, "HSE06": -0.35}}, {"line": "Zn 2p of atom 55", "is": "the nearest metal to an H on metal", "neighbours": "O at 1.90 and 1.96 Å; H at 1.55 Å; nearest metal Zn at 2.98 Å", "from_the_defect_Å": 1.55, "in_the_perfect_film": "O at 1.85, 1.89 and 1.95 Å; nearest metal Ga at 2.92 Å", "moved_from_there_Å": 0.34, "initial-state_shift_in_r²SCAN_eV": 0.9, "of_which_the_change_from_the_perfect_film_eV": 0.25, "shift_with_the_hole_eV": {"r²SCAN": 0.49, "LAK": 0.48, "HSE06": 0.46}}, {"line": "Ga 2p of atom 43", "is": "the nearest metal to an H on metal", "neighbours": "O at 1.82, 1.83 and 1.87 Å; H at 1.64 Å; nearest metal Ga at 3.11 Å", "from_the_defect_Å": 1.64, "in_the_perfect_film": "O at 1.82, 1.84, 1.87 and 1.87 Å; nearest metal Ga at 3.10 Å", "moved_from_there_Å": 0.09, "initial-state_shift_in_r²SCAN_eV": 0.07, "of_which_the_change_from_the_perfect_film_eV": 0.32, "shift_with_the_hole_eV": {"r²SCAN": -0.11, "LAK": -0.12, "HSE06": -0.12}}], "other_atoms_within_4_Å": {"columns": "the atom (and its neighbours), its distance from the defect in Å, its initial-state shift in r²SCAN, and the change in that from the perfect film, in eV", "rows": ["Zn 71 (4 O and 1 H, was 4 O) 1.81 -0.23 0.09", "In 2 (5 O and 1 H, was 5 O) 2.11 -0.19 0.06", "In 0 (5 O, was 6 O) 2.43 0.08 0.11", "O 89 (In3, was In4) 2.52 0.03 0.19", "O 129 (Ga2Zn) 2.56 -0.01 -0.27", "O 104 (InGaZn) 2.57 -0.37 0.06", "O 143 (In3Zn) 2.69 0.12 0.15", "O 145 (In2Ga) 2.76 -0.22 0.01", "O 156 (InGa2) 2.78 0.45 -0.15", "In 13 (4 O, was 5 O) 2.79 0.22 0.10", "O 126 (In2Ga2) 2.81 0.44 0.08", "O 121 (InGaZn) 2.83 -0.46 0.08", "O 106 (InGaZn) 2.83 0.18 -0.01", "O 165 (In3) 2.94 -0.24 0.16", "Ga 33 (4 O) 3.09 0.09 -0.06", "O 109 (In2Zn) 3.10 -0.27 -0.01", "O 160 (InGa2) 3.13 0.33 -0.04", "Ga 40 (4 O) 3.13 0.01 -0.06", "O 119 (In3Zn) 3.16 -0.41 -0.07", "O 124 (In2Zn) 3.16 -0.17 -0.17", "O 107 (InGaZn) 3.18 -0.34 -0.14", "Zn 62 (4 O) 3.25 -0.07 -0.61", "In 16 (5 O) 3.28 0.32 0.05", "Zn 65 (4 O) 3.30 -0.05 0.00", "O 140 (InGaZn2) 3.31 -0.04 0.09", "O 150 (In2Ga) 3.38 -0.19 0.05", "Ga 29 (4 O) 3.41 0.30 -0.02", "O 83 (In2Zn2) 3.42 -0.16 0.19", "O 91 (InGaZn, was In2GaZn) 3.47 -0.07 -0.40", "O 102 (Ga2Zn) 3.50 0.20 -0.07", "In 20 (6 O) 3.57 -0.14 0.11", "In 18 (6 O) 3.60 -0.02 0.09", "O 155 (In2Zn2) 3.65 -0.38 -0.27", "In 10 (6 O) 3.68 -0.35 -0.12", "Ga 38 (4 O, was 5 O) 3.71 -0.14 -0.21", "Ga 32 (4 O) 3.88 0.16 -0.14", "O 139 (GaZn2) 3.92 -0.25 -0.19", "Ga 26 (4 O) 3.96 -0.02 -0.02"]}, "initial-state_shifts_in_r²SCAN_of_the_cell's_95_O": {"mean_change_from_the_perfect_film_of_the_23_within_4_Å_eV": -0.07, "greatest_eV": {"here": 0.96, "at_the_same_sites_in_the_perfect_film": 0.8}, "number_over_+0.8_eV": {"here": 1, "at_the_same_sites_in_the_perfect_film": 1}}, "mean_seconds_for_one_hole_on_16_vCPUs,_with_the_last_two_starting_from_r²SCAN's_orbitals": {"the start in PBEsol": 209, "r²SCAN": 352, "LAK": 388, "HSE06": 2310}, "run_times": ["r²SCAN ground state, with core levels and field gradients, in VASP, 2 runs (168 to 169 atoms): 964 to 1,280 s each on 16 vCPUs (Intel Xeon).", "single points with a core hole in r²SCAN, then LAK, then HSE06, in VASP, 3 runs (169 atoms): 3,070 to 3,391 s each on 16 vCPUs (AMD EPYC, Intel Xeon).", "LAK ground state, with core levels and field gradients, in VASP (169 atoms): 868 s on 16 vCPUs (AMD EPYC).", "HSE06 ground state, with core levels and field gradients, in VASP (169 atoms): 3,501 s on 16 vCPUs (Intel Xeon)."]}